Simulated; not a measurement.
{"material": "amorphous Hf₀.₈Al₀.₂O₁.₉ on Si", "family": "amorphous insulators on silicon, germanium and other cubic channels", "design": {"channel": "Si", "host": "Hf", "guest": "Al", "share": 0.2, "nitrogen": 0}, "what": "one periodic stack of amorphous Hf₀.₈Al₀.₂O₁.₉ and Si(001), with two interfaces", "formula": "Al8Hf32O92Si88", "method": "A stack is periodic, with two abrupt interfaces on Si(001), and has no native oxide, interlayer, hydrogen or fixed charge. The insulator has just enough extra anions to take the electrons of the faces' cut bonds. The insulator was melted and quenched between the faces by the learned potential PET-MAD, with every mass set to 25 u, under restraints that keep the channel whole, its back bonds free of anions, the anions apart and the film unpolarised. Then r²SCAN relaxed it for up to about eight steps at one k-point, with the channel's inner planes held, and lined up the two sides by the potentials at their atoms. The insulator's edges are medians over 6 cells of the glass alone, which PET-MAD quenched and r²SCAN relaxed. They are from PBE0 with 1/ε∞ of exact exchange, in one snapshot of PET-MAD's zero-point and 300 K vibrations. The channel's edges are HSE06's at r²SCAN's lattice, with the valence edge raised as spin–orbit coupling raises r²SCAN's. The code is our DFT code, but for the channel's lattice and spin–orbit shift and the glass's ε∞, which are VASP's.", "check_against_measurements": {"summary": "This method failed its check, against internal photoemission from one group on 12 channels and photoemission from seven groups on silicon. Between channels, a change in the insulator's conduction edge over the channel's valence edge was 0.68 eV off (root mean square), where 0.5 was allowed and predicting no change gives 0.70. A change of insulator was 0.69 eV off for electrons, against 0.64, and 0.87 for holes, against 0.92. Without silica, both were about twice as far off as predicting no change. Against internal photoemission, the conduction edges of insulators other than silica lay 0.5 eV too low on silicon, on average, and 0.5 eV too high on germanium. Barriers for holes were 0.7 eV too high on average, and Al₂O₃'s and HfO₂'s on silicon 0.9 to 2.3 eV too high. Nine of the alloy channels weren't compared, SiGe among them. The channel's gap, which the barrier for electrons subtracts, is unchecked, as are the density, the permittivity and the bonds.", "properties": {}}, "caveats": ["The potential feels no long-range field, and it sets where the ions near the interface end up, and so the interface's dipole. Melting eight pairs again in r²SCAN moved their mean barriers by up to 0.7 eV, and the standard errors leave that out.", "A stack has a gap if r²SCAN gives it over 0.3 eV at its one k-point. The others are averaged in, and the mean is unsound if they are the majority.", "By our own rule, a cell is partly crystallised if its cations' strongest Bragg peak is over half a perfect crystal's. Glassy ones have 0.15 to 0.4 of it, and some lie between.", "The hybrid's gaps of these glasses can miss those of real films by about 2 eV either way. Silica's is 9.9 eV against a measured 8.9 (Afanas'ev and Stesmans, 2000)."], "against_photoemission": "This very pair wasn't compared. In the check's HfO₂ on Si, the insulator's conduction edge over the channel's valence edge is 0.65 eV below the median of 3 series of measurements (whose values span 0.1 eV), and the barrier for holes is 1.12 eV above the median of 6 series of measurements (whose values span 0.6 eV). In the check's Hf₀.₉Si₀.₁O₂ on Si, the insulator's conduction edge over the channel's valence edge is 0.25 eV below one group's measured value, and the barrier for holes is 0.63 eV above one group's measured value. This design may miss by another amount.", "this_stack": {"electron_barrier_ev": 1.441, "hole_barrier_ev": 3.831, "r2scan_gap_at_one_k_point_ev": 1.164}, "mean_of_all_stacks": {"electron_barrier_ev": 1.448, "hole_barrier_ev": 3.825, "percent_with_a_gap": 100.0}, "partly_crystallised": false, "strongest_bragg_peak_of_the_cations": 0.209, "mean_atom_of_the_channel_faces": {"bonds_to_insulator_anions": 2.0, "bonds_to_insulator_cations": 0.0, "bonds_along_the_face": 0.0, "share_with_under_four_bonds": 0.0}, "largest_force_left_ev_angstrom": 0.055, "quench_ps": 13.8, "structure_from_learned_potential": {"lattice_angstrom": [[10.88, 0.0, 0.0], [0.0, 10.88, 0.0], [0.0, 0.0, 31.049]], "sites_fractional": [["Si", 0.972, 0.9866, 0.4404], ["Si", 0.2785, 0.2885, 0.441], ["Si", 0.0363, 0.5189, 0.4426], ["Si", 0.2431, 0.7256, 0.443], ["Si", 0.527, 0.0366, 0.4345], ["Si", 0.7282, 0.2423, 0.4355], ["Si", 0.4931, 0.488, 0.4418], ["Si", 0.7734, 0.7716, 0.4413], ["Si", 0.1331, 0.3816, 0.3946], ["Si", 0.3751, 0.137, 0.3953], ["Si", 0.1298, 0.8772, 0.4012], ["Si", 0.3814, 0.6265, 0.3962], ["Si", 0.6238, 0.3823, 0.393], ["Si", 0.8745, 0.1299, 0.3946], ["Si", 0.6307, 0.8792, 0.3957], ["Si", 0.8822, 0.6247, 0.3995], ["Si", 0.0038, 0.2535, 0.3518], ["Si", 0.2503, 0.0019, 0.3536], ["Si", 0.0046, 0.7525, 0.3535], ["Si", 0.2556, 0.505, 0.3503], ["Si", 0.5002, 0.2551, 0.3496], ["Si", 0.7527, 0.0024, 0.3502], ["Si", 0.5032, 0.7537, 0.352], ["Si", 0.7558, 0.505, 0.3521], ["Si", 0.125, 0.125, 0.3066], ["Si", 0.375, 0.375, 0.3066], ["Si", 0.125, 0.625, 0.3066], ["Si", 0.375, 0.875, 0.3066], ["Si", 0.625, 0.125, 0.3066], ["Si", 0.875, 0.375, 0.3066], ["Si", 0.625, 0.625, 0.3066], ["Si", 0.875, 0.875, 0.3066], ["Si", 0.0, 0.0, 0.2628], ["Si", 0.25, 0.25, 0.2628], ["Si", 0.0, 0.5, 0.2628], ["Si", 0.25, 0.75, 0.2628], ["Si", 0.5, 0.0, 0.2628], ["Si", 0.75, 0.25, 0.2628], ["Si", 0.5, 0.5, 0.2628], ["Si", 0.75, 0.75, 0.2628], ["Si", 0.125, 0.375, 0.219], ["Si", 0.375, 0.125, 0.219], ["Si", 0.125, 0.875, 0.219], ["Si", 0.375, 0.625, 0.219], ["Si", 0.625, 0.375, 0.219], ["Si", 0.875, 0.125, 0.219], ["Si", 0.625, 0.875, 0.219], ["Si", 0.875, 0.625, 0.219], ["Si", 0.0, 0.25, 0.1752], ["Si", 0.25, 0.0, 0.1752], ["Si", 0.0, 0.75, 0.1752], ["Si", 0.25, 0.5, 0.1752], ["Si", 0.5, 0.25, 0.1752], ["Si", 0.75, 0.0, 0.1752], ["Si", 0.5, 0.75, 0.1752], ["Si", 0.75, 0.5, 0.1752], ["Si", 0.125, 0.125, 0.1314], ["Si", 0.375, 0.375, 0.1314], ["Si", 0.125, 0.625, 0.1314], ["Si", 0.375, 0.875, 0.1314], ["Si", 0.625, 0.125, 0.1314], ["Si", 0.875, 0.375, 0.1314], ["Si", 0.625, 0.625, 0.1314], ["Si", 0.875, 0.875, 0.1314], ["Si", 0.0004, 0.9996, 0.0865], ["Si", 0.2523, 0.2439, 0.089], ["Si", 0.0011, 0.502, 0.0857], ["Si", 0.243, 0.7519, 0.0867], ["Si", 0.5097, 0.9929, 0.0884], ["Si", 0.7502, 0.2447, 0.0875], ["Si", 0.5001, 0.5023, 0.0877], ["Si", 0.7579, 0.74, 0.0852], ["Si", 0.121, 0.3617, 0.0463], ["Si", 0.3846, 0.1205, 0.0478], ["Si", 0.1253, 0.8813, 0.0402], ["Si", 0.3647, 0.6209, 0.0447], ["Si", 0.6283, 0.3751, 0.0456], ["Si", 0.8682, 0.114, 0.0419], ["Si", 0.6246, 0.8584, 0.0431], ["Si", 0.8886, 0.6269, 0.0353], ["Si", 0.9776, 0.259, 0.0013], ["Si", 0.2802, 0.9896, 0.0015], ["Si", 0.0003, 0.7817, 0.9868], ["Si", 0.266, 0.4629, 0.0046], ["Si", 0.4847, 0.2644, 0.0045], ["Si", 0.7674, 0.9587, 0.9989], ["Si", 0.4659, 0.764, 0.0009], ["Si", 0.7731, 0.4689, 0.9997], ["O", 0.875, 0.8773, 0.4532], ["Al", 0.4447, 0.9615, 0.852], ["O", 0.5759, 0.0167, 0.555], ["O", 0.253, 0.6552, 0.881], ["O", 0.7551, 0.8459, 0.8291], ["O", 0.5125, 0.9129, 0.6368], ["O", 0.8375, 0.9756, 0.5738], ["Hf", 0.142, 0.818, 0.8804], ["O", 0.1374, 0.6236, 0.4574], ["O", 0.3414, 0.8388, 0.8552], ["O", 0.3727, 0.1666, 0.5801], ["O", 0.165, 0.9921, 0.8812], ["O", 0.8373, 0.6592, 0.6769], ["O", 0.8097, 0.5172, 0.5446], ["O", 0.0683, 0.4867, 0.8624], ["O", 0.5914, 0.1772, 0.6296], ["Hf", 0.9224, 0.8911, 0.8098], ["Hf", 0.6523, 0.6122, 0.5321], ["O", 0.29, 0.6535, 0.7782], ["Al", 0.8485, 0.147, 0.7481], ["O", 0.935, 0.2801, 0.5445], ["Hf", 0.8182, 0.207, 0.841], ["Hf", 0.964, 0.0874, 0.5465], ["O", 0.0071, 0.2015, 0.8676], ["O", 0.7705, 0.4456, 0.731], ["O", 0.7099, 0.7082, 0.8963], ["O", 0.7742, 0.3196, 0.4764], ["Al", 0.0712, 0.3281, 0.8404], ["O", 0.5547, 0.5871, 0.8555], ["Hf", 0.8292, 0.5801, 0.6166], ["O", 0.1641, 0.4609, 0.5789], ["O", 0.1327, 0.595, 0.7047], ["O", 0.2096, 0.1076, 0.7345], ["O", 0.7884, 0.7487, 0.5902], ["Hf", 0.3804, 0.1045, 0.7547], ["Hf", 0.0941, 0.4172, 0.7325], ["O", 0.5408, 0.2054, 0.9608], ["O", 0.9269, 0.0114, 0.7259], ["Hf", 0.4325, 0.8655, 0.5211], ["O", 0.2321, 0.2927, 0.8828], ["O", 0.9451, 0.8706, 0.8752], ["O", 0.1566, 0.347, 0.7926], ["Hf", 0.2419, 0.0529, 0.5892], ["O", 0.9832, 0.8757, 0.6614], ["O", 0.3212, 0.9098, 0.565], ["O", 0.8927, 0.0747, 0.8022], ["Hf", 0.1346, 0.7202, 0.7525], ["O", 0.2041, 0.5006, 0.9589], ["O", 0.8729, 0.8662, 0.9743], ["Hf", 0.576, 0.57, 0.9195], ["O", 0.548, 0.5352, 0.4882], ["O", 0.9677, 0.2659, 0.7315], ["O", 0.332, 0.4957, 0.651], ["O", 0.4592, 0.9813, 0.7949], ["Hf", 0.4376, 0.2985, 0.8635], ["O", 0.4422, 0.9651, 0.7123], ["Al", 0.5297, 0.163, 0.5743], ["O", 0.4571, 0.9868, 0.4766], ["O", 0.4476, 0.7173, 0.7071], ["Hf", 0.9167, 0.2737, 0.6681], ["O", 0.8059, 0.608, 0.8135], ["Hf", 0.2372, 0.4832, 0.8976], ["Hf", 0.6596, 0.8966, 0.5921], ["Hf", 0.3499, 0.8425, 0.6651], ["O", 0.5039, 0.6927, 0.9569], ["O", 0.6316, 0.135, 0.4514], ["O", 0.8775, 0.3655, 0.9892], ["Hf", 0.8253, 0.8655, 0.7014], ["O", 0.3748, 0.8777, 0.9872], ["O", 0.0034, 0.5479, 0.7712], ["Hf", 0.6029, 0.1096, 0.9108], ["O", 0.2134, 0.271, 0.4874], ["O", 0.076, 0.7678, 0.942], ["O", 0.004, 0.4465, 0.4893], ["O", 0.241, 0.0691, 0.9604], ["Hf", 0.5963, 0.0562, 0.6786], ["O", 0.0447, 0.4088, 0.6675], ["Hf", 0.4189, 0.5243, 0.7037], ["O", 0.0026, 0.6506, 0.607], ["Hf", 0.1191, 0.3417, 0.536], ["O", 0.2502, 0.7252, 0.6335], ["O", 0.0183, 0.1358, 0.6508], ["O", 0.9373, 0.7811, 0.7523], ["O", 0.7259, 0.7189, 0.4871], ["O", 0.7376, 0.9451, 0.6515], ["O", 0.7769, 0.0794, 0.8855], ["Al", 0.6772, 0.6938, 0.8369], ["O", 0.4911, 0.4389, 0.7616], ["Al", 0.3253, 0.3875, 0.7845], ["O", 0.6941, 0.9883, 0.954], ["O", 0.7569, 0.1936, 0.6986], ["Al", 0.9409, 0.5211, 0.8247], ["O", 0.4325, 0.4405, 0.91], ["O", 0.2446, 0.9973, 0.6504], ["O", 0.8054, 0.3894, 0.6305], ["Hf", 0.1676, 0.5594, 0.6346], ["O", 0.3758, 0.3639, 0.9939], ["O", 0.9063, 0.3655, 0.8253], ["Hf", 0.6288, 0.3318, 0.7378], ["O", 0.3455, 0.4629, 0.8352], ["O", 0.9964, 0.0542, 0.4867], ["O", 0.1975, 0.8548, 0.7162], ["Al", 0.8611, 0.394, 0.5135], ["Hf", 0.96, 0.8351, 0.601], ["O", 0.43, 0.1144, 0.8791], ["O", 0.7058, 0.4957, 0.954], ["Hf", 0.7674, 0.8837, 0.8976], ["Hf", 0.5458, 0.84, 0.7497], ["O", 0.3215, 0.7625, 0.4856], ["O", 0.5589, 0.4195, 0.6807], ["O", 0.5875, 0.3099, 0.5624], ["O", 0.7304, 0.2271, 0.7818], ["O", 0.6227, 0.2615, 0.8694], ["Hf", 0.1439, 0.146, 0.912], ["O", 0.6801, 0.9658, 0.732], ["O", 0.0742, 0.9488, 0.5713], ["O", 0.641, 0.5522, 0.6006], ["O", 0.5617, 0.7669, 0.5539], ["O", 0.2805, 0.4132, 0.7303], ["Hf", 0.623, 0.3743, 0.6194], ["Hf", 0.3867, 0.6641, 0.8319], ["O", 0.3887, 0.3851, 0.4527], ["O", 0.1226, 0.177, 0.565], ["O", 0.5806, 0.9375, 0.8833], ["O", 0.0894, 0.7945, 0.816], ["O", 0.3909, 0.2428, 0.8015], ["O", 0.0292, 0.2029, 0.9573], ["Hf", 0.8289, 0.6091, 0.7415], ["Hf", 0.0991, 0.0176, 0.6936], ["O", 0.7003, 0.7393, 0.7375], ["O", 0.5124, 0.1878, 0.7203], ["O", 0.5408, 0.7489, 0.805]]}, "structure_after_r2scan": {"lattice_angstrom": [[10.88, 0.0, 0.0], [0.0, 10.88, 0.0], [0.0, 0.0, 31.049]], "sites_fractional": [["Si", 0.9701, 0.9858, 0.4386], ["Si", 0.276, 0.2893, 0.4396], ["Si", 0.0332, 0.5197, 0.4409], ["Si", 0.239, 0.7254, 0.4405], ["Si", 0.5258, 0.0365, 0.4332], ["Si", 0.7256, 0.2415, 0.4336], ["Si", 0.4901, 0.4878, 0.4397], ["Si", 0.7716, 0.7718, 0.4398], ["Si", 0.1306, 0.3812, 0.394], ["Si", 0.3731, 0.1368, 0.3951], ["Si", 0.1281, 0.8782, 0.4003], ["Si", 0.3791, 0.6266, 0.3952], ["Si", 0.6219, 0.382, 0.3919], ["Si", 0.8734, 0.1297, 0.3939], ["Si", 0.6281, 0.8783, 0.3954], ["Si", 0.8792, 0.6239, 0.3988], ["Si", 0.0029, 0.2527, 0.3511], ["Si", 0.2501, 0.0018, 0.3528], ["Si", 0.0033, 0.752, 0.353], ["Si", 0.2546, 0.5037, 0.3497], ["Si", 0.4985, 0.2542, 0.3492], ["Si", 0.7516, 0.0013, 0.3498], ["Si", 0.5023, 0.7529, 0.3513], ["Si", 0.7547, 0.504, 0.3513], ["Si", 0.125, 0.125, 0.3066], ["Si", 0.375, 0.375, 0.3066], ["Si", 0.125, 0.625, 0.3066], ["Si", 0.375, 0.875, 0.3066], ["Si", 0.625, 0.125, 0.3066], ["Si", 0.875, 0.375, 0.3066], ["Si", 0.625, 0.625, 0.3066], ["Si", 0.875, 0.875, 0.3066], ["Si", 0.0, 0.0, 0.2628], ["Si", 0.25, 0.25, 0.2628], ["Si", 0.0, 0.5, 0.2628], ["Si", 0.25, 0.75, 0.2628], ["Si", 0.5, 0.0, 0.2628], ["Si", 0.75, 0.25, 0.2628], ["Si", 0.5, 0.5, 0.2628], ["Si", 0.75, 0.75, 0.2628], ["Si", 0.125, 0.375, 0.219], ["Si", 0.375, 0.125, 0.219], ["Si", 0.125, 0.875, 0.219], ["Si", 0.375, 0.625, 0.219], ["Si", 0.625, 0.375, 0.219], ["Si", 0.875, 0.125, 0.219], ["Si", 0.625, 0.875, 0.219], ["Si", 0.875, 0.625, 0.219], ["Si", 0.0, 0.25, 0.1752], ["Si", 0.25, 0.0, 0.1752], ["Si", 0.0, 0.75, 0.1752], ["Si", 0.25, 0.5, 0.1752], ["Si", 0.5, 0.25, 0.1752], ["Si", 0.75, 0.0, 0.1752], ["Si", 0.5, 0.75, 0.1752], ["Si", 0.75, 0.5, 0.1752], ["Si", 0.125, 0.125, 0.1314], ["Si", 0.375, 0.375, 0.1314], ["Si", 0.125, 0.625, 0.1314], ["Si", 0.375, 0.875, 0.1314], ["Si", 0.625, 0.125, 0.1314], ["Si", 0.875, 0.375, 0.1314], ["Si", 0.625, 0.625, 0.1314], ["Si", 0.875, 0.875, 0.1314], ["Si", 0.9993, 0.0002, 0.0863], ["Si", 0.2512, 0.2449, 0.0888], ["Si", 0.0001, 0.5023, 0.0855], ["Si", 0.2423, 0.7527, 0.0865], ["Si", 0.5074, 0.9946, 0.0881], ["Si", 0.7487, 0.2456, 0.0874], ["Si", 0.4997, 0.5027, 0.0875], ["Si", 0.7567, 0.741, 0.0851], ["Si", 0.1186, 0.3616, 0.0457], ["Si", 0.3826, 0.1219, 0.0469], ["Si", 0.1236, 0.8827, 0.0393], ["Si", 0.3632, 0.621, 0.0445], ["Si", 0.6269, 0.3755, 0.0449], ["Si", 0.8657, 0.1144, 0.0415], ["Si", 0.622, 0.8589, 0.0429], ["Si", 0.8857, 0.6267, 0.0345], ["Si", 0.9741, 0.2589, 0.001], ["Si", 0.2787, 0.9906, 0.0006], ["Si", 0.9956, 0.7823, 0.9872], ["Si", 0.2637, 0.4636, 0.0047], ["Si", 0.4823, 0.2665, 0.0038], ["Si", 0.7635, 0.9599, 0.9988], ["Si", 0.4626, 0.7648, 0.0008], ["Si", 0.772, 0.4681, 0.9991], ["O", 0.8737, 0.8767, 0.4521], ["Al", 0.4377, 0.9611, 0.8524], ["O", 0.5646, 0.0183, 0.5547], ["O", 0.2431, 0.6532, 0.8792], ["O", 0.7487, 0.8454, 0.8288], ["O", 0.4993, 0.9135, 0.6359], ["O", 0.8264, 0.9755, 0.5722], ["Hf", 0.1348, 0.8174, 0.8807], ["O", 0.1338, 0.6242, 0.4558], ["O", 0.3356, 0.8375, 0.8554], ["O", 0.3625, 0.1677, 0.5827], ["O", 0.1563, 0.9922, 0.8793], ["O", 0.8302, 0.6591, 0.6767], ["O", 0.8034, 0.5175, 0.5435], ["O", 0.0592, 0.4865, 0.8621], ["O", 0.5841, 0.177, 0.6293], ["Hf", 0.915, 0.8915, 0.8104], ["Hf", 0.6475, 0.6145, 0.5302], ["O", 0.284, 0.6563, 0.7774], ["Al", 0.84, 0.1488, 0.7478], ["O", 0.9273, 0.2802, 0.5426], ["Hf", 0.8113, 0.207, 0.8407], ["Hf", 0.9544, 0.0876, 0.5445], ["O", 0.9985, 0.2002, 0.8673], ["O", 0.7593, 0.4483, 0.7301], ["O", 0.7027, 0.7085, 0.8961], ["O", 0.7703, 0.3216, 0.4742], ["Al", 0.0645, 0.3276, 0.8411], ["O", 0.5478, 0.5872, 0.8554], ["Hf", 0.8203, 0.5803, 0.6163], ["O", 0.1532, 0.4583, 0.5789], ["O", 0.1269, 0.5942, 0.7051], ["O", 0.2011, 0.1066, 0.7339], ["O", 0.7783, 0.7484, 0.5897], ["Hf", 0.3716, 0.1042, 0.7548], ["Hf", 0.0856, 0.4172, 0.7329], ["O", 0.5365, 0.2098, 0.9589], ["O", 0.9164, 0.0141, 0.7243], ["Hf", 0.4246, 0.8668, 0.5192], ["O", 0.222, 0.2935, 0.8813], ["O", 0.9384, 0.8693, 0.875], ["O", 0.1485, 0.3484, 0.7926], ["Hf", 0.2307, 0.0535, 0.5884], ["O", 0.9712, 0.8778, 0.6599], ["O", 0.308, 0.9157, 0.5608], ["O", 0.8841, 0.0748, 0.8011], ["Hf", 0.1256, 0.72, 0.7528], ["O", 0.2004, 0.5029, 0.9588], ["O", 0.8681, 0.8672, 0.9731], ["Hf", 0.5713, 0.5703, 0.9198], ["O", 0.5454, 0.5369, 0.486], ["O", 0.9584, 0.2675, 0.731], ["O", 0.3217, 0.4949, 0.6504], ["O", 0.4495, 0.9808, 0.7949], ["Hf", 0.4321, 0.2992, 0.8631], ["O", 0.4302, 0.965, 0.712], ["Al", 0.5186, 0.1637, 0.5747], ["O", 0.4542, 0.9871, 0.4752], ["O", 0.4375, 0.7169, 0.706], ["Hf", 0.9078, 0.2754, 0.6678], ["O", 0.797, 0.6074, 0.8133], ["Hf", 0.2302, 0.4829, 0.8978], ["Hf", 0.6496, 0.8973, 0.5907], ["Hf", 0.3381, 0.8416, 0.6649], ["O", 0.4986, 0.6928, 0.9563], ["O", 0.6309, 0.1335, 0.4504], ["O", 0.8756, 0.3651, 0.9863], ["Hf", 0.8155, 0.8672, 0.7007], ["O", 0.3739, 0.8791, 0.9857], ["O", 0.9942, 0.5492, 0.7707], ["Hf", 0.5974, 0.1093, 0.9103], ["O", 0.2099, 0.2734, 0.4864], ["O", 0.0705, 0.7683, 0.9418], ["O", 0.9989, 0.448, 0.4878], ["O", 0.2407, 0.0676, 0.9583], ["Hf", 0.5836, 0.0547, 0.6778], ["O", 0.0344, 0.412, 0.6674], ["Hf", 0.4087, 0.5231, 0.7032], ["O", 0.9928, 0.6505, 0.6064], ["Hf", 0.1117, 0.3417, 0.5343], ["O", 0.2401, 0.7244, 0.6329], ["O", 0.0118, 0.1397, 0.6501], ["O", 0.928, 0.7833, 0.7518], ["O", 0.7239, 0.7198, 0.486], ["O", 0.7249, 0.9432, 0.6507], ["O", 0.7699, 0.0766, 0.8839], ["Al", 0.6696, 0.6947, 0.8372], ["O", 0.4828, 0.4384, 0.7608], ["Al", 0.3168, 0.3872, 0.7842], ["O", 0.6892, 0.9893, 0.9535], ["O", 0.7482, 0.1951, 0.6981], ["Al", 0.9327, 0.5205, 0.8245], ["O", 0.4248, 0.4406, 0.9088], ["O", 0.2321, 0.9949, 0.6494], ["O", 0.7958, 0.3892, 0.6297], ["Hf", 0.1571, 0.5578, 0.6343], ["O", 0.3733, 0.3657, 0.9922], ["O", 0.8998, 0.3645, 0.8238], ["Hf", 0.62, 0.331, 0.7372], ["O", 0.3395, 0.4636, 0.8342], ["O", 0.9927, 0.0547, 0.4852], ["O", 0.1847, 0.8539, 0.7155], ["Al", 0.8552, 0.3957, 0.5117], ["Hf", 0.9496, 0.8354, 0.5996], ["O", 0.4234, 0.1149, 0.8781], ["O", 0.7018, 0.496, 0.9534], ["Hf", 0.7625, 0.8833, 0.899], ["Hf", 0.5355, 0.8394, 0.7494], ["O", 0.3169, 0.7636, 0.4832], ["O", 0.5485, 0.4184, 0.6798], ["O", 0.5759, 0.3102, 0.562], ["O", 0.7219, 0.2279, 0.7812], ["O", 0.6173, 0.262, 0.868], ["Hf", 0.1388, 0.1447, 0.9116], ["O", 0.6686, 0.9661, 0.7308], ["O", 0.0623, 0.9493, 0.5704], ["O", 0.6332, 0.5527, 0.5995], ["O", 0.5541, 0.7681, 0.552], ["O", 0.2723, 0.4105, 0.7297], ["Hf", 0.6126, 0.3764, 0.6184], ["Hf", 0.3797, 0.6631, 0.8317], ["O", 0.3874, 0.3842, 0.4515], ["O", 0.1142, 0.1754, 0.5621], ["O", 0.5741, 0.9372, 0.8828], ["O", 0.0817, 0.794, 0.8157], ["O", 0.3833, 0.2432, 0.8009], ["O", 0.0261, 0.2, 0.9571], ["Hf", 0.8186, 0.6111, 0.7414], ["Hf", 0.0896, 0.018, 0.693], ["O", 0.6892, 0.7396, 0.736], ["O", 0.5024, 0.187, 0.7198], ["O", 0.5344, 0.749, 0.8046]]}, "definitions": "The barrier for holes is the channel's valence edge less the insulator's, and that for electrons is the insulator's conduction edge less the channel's. By our own rule, the glass's valence edge passes over one filled level for every 20 anions, which in oxides usually puts it 0.2 to 0.7 eV under the highest, and with nitrogen can put it further. Its conduction edge passes over up to as many empty levels that are spread over fewer than ten atoms.", "run_times": ["r²SCAN and HSE06 on the channel's crystal in our DFT code (8 atoms): 26 s on 16 vCPUs (Intel Xeon).", "melt, quench and vibrations of the glass with PET-MAD, 6 runs (116 atoms): 1,861 to 2,797 s each on 4 vCPUs (AMD EPYC).", "r²SCAN relaxation of the glass in our DFT code, 6 runs (116 atoms): 190 to 754 s each on 16 vCPUs (AMD EPYC, Intel Xeon).", "levels of the glass in our DFT code, once with HSE06 and twice with dielectric-dependent PBE0, 6 runs (116 atoms): 586 to 992 s each on 16 vCPUs (AMD EPYC, Intel Xeon).", "melt and quench of the insulator on the channel with PET-MAD, 10 runs (220 atoms): 647 to 1,498 s each on 16 vCPUs (AMD EPYC, Intel Xeon).", "r²SCAN relaxation of the stack in our DFT code, 10 runs (220 atoms): 122 to 274 s each on 16 vCPUs (AMD EPYC, Intel Xeon)."]}